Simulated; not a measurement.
{"formula": "Sr2Pd2Cu", "space_group": "C2/c", "property": "Bader charges", "method": {"name": "r²SCAN, with Bader's analysis of the density", "program": "our DFT code", "known_error": "In our tests on over 100 crystals, our DFT code's and VASP's mean charges of an element differed by 0.01 e in the median, and by about 0.3 e at most, in perchlorates, where our DFT code's match a calculation with all the electrons."}, "notes": ["A Bader charge is not an oxidation state: in a salt it's usually smaller, and in an alloy it also counts how the atoms share the space.", "Our own script averages the atoms' charges, and gives any maximum of the density on a bond between two like atoms of a non-metal or metalloid to those atoms.", "Electrons between the atoms, as in an electride, count as an atom's unless the density has a maximum there."], "values": {"mean_charges_e": {"Sr": 1.29, "Pd": -1.07, "Cu": -0.45}, "mean_basin_volumes_Å3": {"Sr": 19.9, "Pd": 26.9, "Cu": 22.0}}, "structure": {"cell": {"a": 9.946, "b": 5.816, "c": 8.215, "beta": 103.21}, "sites": [["Sr", "8f", 0.1514, 0.1334, 0.1526], ["Pd", "8f", 0.1251, 0.3721, 0.5036], ["Cu", "4e", 0, 0.6227, 0.25]], "relaxed_in": "r²SCAN", "starting_structure": "a calculated one from the Alexandria database"}, "ground_state": {"method": "r²SCAN", "program": "our DFT code", "energy_above_hull_meV_per_atom": 9, "magnetic_order": "none"}, "notes_on_the_results": {"notes": ["The remaining notes are on the crystal's structure and ground state.", "Another structure of this formula, one from Alexandria in space group Immm, lies 8 meV per atom below the crystal."]}, "run_times": {"this_property": ["Our DFT code, r²SCAN single point with Bader charges (10 atoms, 405 k-points): 13 s on 16 vCPUs (AMD EPYC)."]}}